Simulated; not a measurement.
{"formula": "YPtCu", "space_group": "P-6m2", "property": "electric field gradients and quadrupole couplings", "method": {"name": "r²SCAN", "program": "dft", "known_error": "These runs use's own PAW data, which differ from the ground state's."}, "notes": ["The gradients are for atoms at rest. Vzz is the tensor's principal value of largest size. A coupling is the size of eQVzz/h, for the isotope's tabulated quadrupole moment Q (Stone, IAEA, INDC(NDS)-0833, 2021).", "Spin–orbit coupling is left out, which can move the gradients at and beside Pt. In our tests it moved some heavy elements' by next to nothing, and Bi's in Bi₂Se₃ by over half.", "We haven't compared a gradient at Pt with measurement, so the known error doesn't cover it."], "caution": "Some of these results are doubtful; see the notes after them.", "values": {"sites": {"Y": {"Vzz_1e21_V_per_m2": -3.36, "asymmetry": 0.0}, "Pt": {"Vzz_1e21_V_per_m2": 17.7, "asymmetry": 0.0, "Vzz_axis": "along c"}, "Cu": {"Vzz_1e21_V_per_m2": 6.99, "asymmetry": 0.0, "isotope": "63Cu", "quadrupole_coupling_size_MHz": 37.2, "highest_NQR_line_MHz": 18.6}}}, "structure": {"cell": {"a": 4.292, "c": 3.617}, "sites": [["Y", "1a", 0, 0, 0], ["Pt", "1d", "1/3", "2/3", 0.5], ["Cu", "1f", "2/3", "1/3", 0.5]], "relaxed_in": "r²SCAN", "starting_structure": "a calculated one from the Alexandria database"}, "ground_state": {"method": "r²SCAN", "program": "dft", "energy_above_hull_meV_per_atom": 98, "magnetic_order": "none"}, "notes_on_the_results": {"notes": ["By Löwdin's projections in the DFT code, Pt's d orbitals hold 9.17 electrons, and dxy + dx²−y² − (dxz + dyz)/2 − dz² is −0.06, with z along the axis of Vzz. These counts move charge from anions to cations, so they compare only between sites with like neighbours, and to about 0.03 electron. A positive imbalance makes Vzz more positive, but uneven p orbitals, which aren't counted, often outweigh it.", "The gradient at Pt is what is left of large parts that cancel.", "At Y and Cu, a coarser mesh of k-points may change the gradient by up to a quarter, or by 0.04 × 10²¹ V/m² where it is small.", "The remaining notes are on the crystal's structure and ground state.", "Another structure of this formula, one from Alexandria in space group Cmcm, lies 57 meV per atom below the crystal."]}, "run_times": {"this_property": ["r²SCAN single point with electric field gradients (3 atoms, 20,956 k-points): 2.4 min on 4 vCPUs (Intel Xeon).", "r²SCAN single point with electric field gradients on a coarser k-mesh as a check (3 atoms, 8,303 k-points): 45 s on 4 vCPUs (Intel Xeon).", "r²SCAN single point (3 atoms, 4,864 k-points): 26 s on 4 vCPUs (Intel Xeon).", "Together these used 14 vCPU-minutes."]}}